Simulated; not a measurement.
{"formula": "Cs2Ag2Se3", "space_group": "C2/c", "property": "electric field gradients and quadrupole couplings", "method": {"name": "r²SCAN+rVV10", "program": "dft", "known_error": "In our tests on 74 crystals, 83 quadrupole couplings of various elements lay typically 10% from the measured ones, and within 25% four times in five, though small ones can be far off."}, "notes": ["The gradients are for atoms at rest. Vzz is the tensor's principal value of largest size. A coupling is the size of eQVzz/h, for the isotope's tabulated quadrupole moment Q (Stone, IAEA, INDC(NDS)-0833, 2021). A site's number counts its element's sites in the structure's order.", "The remaining notes are on the crystal's structure and ground state.", "r²SCAN+rVV10 puts Cu's and Ag's filled d levels too high, so such a compound's gap is typically 0.6 to 1.1 eV too narrow, and can close."], "caution": "The crystal's structure or ground state is in some doubt; see the notes after the results.", "values": {"sites": {"Cs": {"Vzz_1e21_V_per_m2": 5.94, "asymmetry": 0.29, "Vzz_axis": "at 90° to its shortest bond (to Se)", "isotope": "133Cs", "quadrupole_coupling_size_MHz": 0.492, "highest_NQR_line_MHz": 0.105}, "Ag": {"Vzz_1e21_V_per_m2": -17.9, "asymmetry": 0.5}, "Se1": {"Vzz_1e21_V_per_m2": -15.8, "asymmetry": 0.5}, "Se2": {"Vzz_1e21_V_per_m2": 51.4, "asymmetry": 0.44}}}, "structure": {"cell": {"a": 9.658, "b": 12.403, "c": 7.36, "beta": 81.37}, "sites": [["Cs", "8f", 0.2025, 0.1094, 0.1123], ["Ag", "8f", 0.0795, 0.3432, 0.4713], ["Se", "4e", 0, 0.4732, 0.25], ["Se", "8f", 0.1154, 0.1756, 0.6494]], "relaxed_in": "r²SCAN+rVV10", "starting_structure": "a guess, made by putting other elements into another crystal's structure, and relaxing or resizing it with learned potentials"}, "ground_state": {"method": "r²SCAN+rVV10", "program": "dft", "energy_above_hull_meV_per_atom": 58, "magnetic_order": "none"}, "notes_on_the_results": {"notes": ["The remaining notes are on the crystal's structure and ground state.", "The crystal's relaxation moved far from the starting structure."]}, "run_times": {"this_property": ["r²SCAN+rVV10 single point with electric field gradients (14 atoms, 96 k-points): 14 s on 16 vCPUs (Intel Xeon)."]}}